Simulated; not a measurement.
{"formula": "RbAmI6", "space_group": "P-1", "property": "refractive index and optical absorption", "method": {"name": "r²SCAN+rVV10 by independent particles, moved to HSE06's gap, without excitons, local fields, phonons or spin–orbit coupling", "program": "dft", "known_error": "In our test on PbTe, whose gap spin–orbit coupling nearly closes, this method falsely made it a solar cell of 28% efficiency."}, "notes": ["Spin–orbit coupling, which is left out, splits a partly filled f shell, and may change the gap and this spectrum markedly.", "The onsets share the error of HSE06's gap. We have no test on such magnets, and in our tests on four magnetic dioxides of actinides HSE06 missed the measured gap by 0.3 eV on average.", "The remaining notes are on the crystal's structure and ground state.", "Nearly all the compounds of Am from which the hull is built are copies of like elements' compounds, so a missing competing phase is likelier than usual.", "A partly filled 5f shell has several states in r²SCAN, and a calculation can end in one that is up to 0.1 eV per atom above the lowest, with another gap and another ranking of the magnetic orders. An order of the 5f electrons can distort a crystal far more here than it really does: in our tests it strained a cubic one by 3.5%. In our tests against measurement, r²SCAN bound trivalent americium too weakly, by about 0.8 eV for each Am atom, and tetravalent by 0.4. So it can make americium divalent where it really isn't.", "r²SCAN puts the filled 5f levels of americium too high and the empty ones too low, so the real gap may be much wider than r²SCAN's, as it was by 1.5 to 2 eV in our tests of three dioxides.", "The ground state's two gaps alone don't show whether spin–orbit coupling has inverted the bands.", "r²SCAN+rVV10 can choose the wrong magnetic order, or give one to a crystal that really has none."], "caution": "Some of these results are doubtful; see the notes after them.", "values": {"refractive_index_at_long_wavelengths": 2.76, "electronic_permittivity": 7.63, "refractive_index_at_589_nm": 2.83, "refractive_index_at_589_nm_by_polarisation": {"at 33° from b": 1.87, "at 33° from c": 2.0, "at 44° from a": 4.06}, "birefringence_at_long_wavelengths": 1.737, "birefringence_at_589_nm": 2.189, "abbe_number": null, "onset_of_direct_absorption_at_1_per_μm_eV": 1.17, "onset_above_band_gap_eV": 0.13, "onset_of_direct_absorption_at_10_per_μm_eV": 1.33, "direct_absorption_at_589_nm_per_μm": 3.7, "efficiency_of_an_ideal_solar_cell_0.5_μm_thick_by_direct_absorption_percent": 28.4}, "structure": {"cell": {"a": 6.15, "b": 7.522, "c": 7.675, "alpha": 78, "beta": 77.28, "gamma": 85.66}, "sites": [["Rb", "1a", 0, 0, 0], ["Am", "1h", 0.5, 0.5, 0.5], ["I", "2i", 0.047, 0.6138, 0.7258], ["I", "2i", 0.3198, 0.1206, 0.4445], ["I", "2i", 0.484, 0.7268, 0.1275]], "relaxed_in": "r²SCAN+rVV10", "starting_structure": "a guess, made by putting other elements into a known structure and scaling its cell"}, "ground_state": {"method": "r²SCAN+rVV10", "program": "dft", "energy_above_hull_meV_per_atom": 71, "magnetic_order": "ferromagnetic", "kind_of_order_is_decided_in_this_method": false}, "notes_on_the_results": {"notes": ["Spin–orbit coupling takes much of r²SCAN+rVV10's gap, so this spectrum, which lacks it, may be far from the real one.", "Every transition is moved up by 0.93 eV, which makes the least direct gap 1.15 eV, as in HSE06. The band gap in HSE06 is 1.04 eV, and without phonons nothing is absorbed between the two.", "The transition across r²SCAN+rVV10's least direct gap, at Γ, is forbidden or nearly so: its Kane energy 2|p|²/m is under 0.01 eV. The first transition at that point whose mean Kane energy is 1 eV or more lies 2.06 eV higher.", "Some polarisation reaches 1 per μm at 1.15 eV, and at 1.28 eV all of them do, a spread of 0.12 eV. The first polarisation lies at 37° from a and the last at 47° from b, 87° apart.", "Up to 8 eV, the mean ε₂, smoothed by 0.1 eV, has peaks of 7.4 at 1.5 eV, 18 at 2.7 eV and 2.2 at 4.8 eV.", "Light of 589 nm lies above the direct gap, so the index there is the real part of a complex one, which we haven't tested and which can change fast with the wavelength. The mean index rises by 2.0104 from 656 to 486 nm, for an Abbe number of 0.9, which doesn't count, since the crystal absorbs at or near those wavelengths.", "Sunlight (AM1.5G) offers 46.1 mA/cm² above the band gap of 1.04 eV, of which a film 500 nm thick on a mirror, with no reflection at its front, absorbs 41.4 by direct transitions. With only the radiative loss of a perfect absorber with that gap, a film's efficiency would be 28.4%. That is as uncertain as the absorption near the edge.", "The shift exceeds the gap that it corrects, so the strength of the absorption near the edge is uncertain. Where that absorption is strong, the index is uncertain too, even at long wavelengths. In a magnet one shift for all transitions is crude, and those within an ion's own shell, which colour many such crystals, are missing. Local fields, which are strong in a molecule or a molecular ion, would lower the index most along its bonds, and can halve the birefringence. With Am, spin–orbit coupling could lower the edge by anything from almost nothing to about 1.2 eV, and no value from this spectrum is corrected for that. If p, d or f levels of Am and I form a band edge, spin–orbit coupling mixes them, which can brighten a weak or forbidden transition, though not one that parity forbids, and can shrink the spread between polarisations. r²SCAN+rVV10 misplaces the f levels of Am, so the transitions from or to them are unreliable.", "The remaining notes are on the crystal's structure and ground state.", "The crystal's relaxation began in space group C2/m with 8 atoms in the primitive cell, and didn't keep that symmetry.", "The ground state's moments on americium are the spins alone, without the orbital moments that spin–orbit coupling brings. The real moments on americium, and their order, may be quite different, or they may vanish.", "The magnetic order is undecided, since the lowest states are too close to rank with confidence.", "The gap depends on the order: in r²SCAN+rVV10 and on the same k-points, another state, with opposed spins and no net moment, has a gap that is 0.10 eV wider."]}, "run_times": {"this_property": ["HSE06 single point with band energies, 2 runs (8 atoms, 24 k-points, bands at 8 k-points, spin-polarised): 6.6 to 9.1 min each on 16 vCPUs (Intel Xeon).", "PBEsol+U single point, 2 runs (8 atoms, 8 k-points, spin-polarised): 11 to 25 s each on 4 vCPUs (Intel Xeon).", "PBEsol+U search for the lowest filling of the orbitals (8 atoms, 8 k-points, spin-polarised, light settings): 38 s on 4 vCPUs (Intel Xeon).", "r²SCAN+rVV10 single point with independent-particle optics, 2 runs (8 atoms, 120 k-points, spin-polarised): 2.0 min (1 k-point for the optics, 24 empty bands) and 20 min (69 empty bands, k·p interpolation between the k-points) on 16 vCPUs (Intel Xeon).", "Together these used 10 vCPU-hours."]}}